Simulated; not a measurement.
{"formula": "La4Au3Ge", "space_group": "Pmm2", "property": "surface energy and work function", "of": {"face": "(0 1 1)", "terminations": ["La, with Au at 0.21 Å, Au at 0.96 Å, La at 1.20 Å, La at 2.16 Å and Ge at 2.38 Å beneath it as cut", "La, with Au at 0.21 Å and Ge at 0.93 Å beneath it as cut"]}, "method": {"name": "r²SCAN on a slab", "program": "dft", "known_error": "In our r²SCAN tests on four faces of Fe and Ni, work functions were 0.25 to 1.0 eV too low, and Fe's mean surface energy matched measurement; other magnets' are untested."}, "notes": ["The slab was started in the crystal's magnetic order, and no other was tried at the face.", "The surface stress is rough: in our test on one face of a metal, it went from 0.8 to 1.9 N/m with the mesh and the thickness.", "The cut breaks 15.5 La–Au (3.17 to 3.21 Å), 7.8 La–La (3.85 to 4.03 Å), 3.9 La–Ge (3.19 Å), 1.9 Au–Au (3.04 Å) and 1.9 Au–Ge (3.03 Å) bonds per nm², for the two new faces together.", "The slab's two sides differ, so its energy and stress are their means, and any pair of numbers is in the order of the terminations.", "The slab is bare and stoichiometric. A learned potential (PET-OMat) chose its cut and starting positions, from which r²SCAN relaxed it, with its middle held. A reconstruction may have been missed, and no other thickness was tried.", "The values leave out spin–orbit coupling."], "caution": "The crystal's structure or ground state is in some doubt; see the notes after the results.", "values": {"mean_surface_energy_J_per_m2": 1.06, "work_function_eV": [3.34, 3.08], "mean_tensile_surface_stress_averaged_over_directions_N_per_m": 0.4, "outer_atoms_move_out_from_slab_middle_A": [{"La": -0.36}, {"La": -0.16}]}, "structure": {"cell": {"a": 4.183, "b": 4.658, "c": 11.426}, "sites": [["La", "1a", 0, 0, 0], ["La", "1b", 0, 0.5, 0.2678], ["La", "1c", 0.5, 0, 0.5019], ["La", "1d", 0.5, 0.5, 0.7777], ["Au", "1a", 0, 0, 0.72], ["Au", "1b", 0, 0.5, 0.5491], ["Au", "1c", 0.5, 0, 0.222], ["Ge", "1d", 0.5, 0.5, 0.0519]], "relaxed_in": "r²SCAN", "starting_structure": "a calculated one from the Alexandria database", "slab": {"atoms": 24, "thickness_A": 12.9, "surface_cell": {"a": 4.18, "b": 12.34, "gamma": 90.0}}}, "ground_state": {"method": "r²SCAN", "program": "dft", "energy_above_hull_meV_per_atom": 32, "magnetic_order": "ferromagnetic", "kind_of_order_is_decided_in_this_method": false}, "notes_on_the_results": {"notes": ["Another cut of this face gives 1.07 J/m², as the mean of its two sides.", "The remaining notes are on the crystal's structure and ground state.", "The magnetic order is undecided, since the lowest states are too close to rank with confidence. DFT often gives a metal weak moments that the real one lacks, so this one's may not be real.", "The moments vanish in a run with spin–orbit coupling, so the magnetic order that is given may exist only without it."]}, "run_times": {"this_property": ["The learned potential PET-OMat, first guess at the structure, which DFT may not use (8 atoms): 8 s on 4 vCPUs (Intel Xeon).", "The learned potential PET-OMat, screening and relaxations of candidate slabs, 3 runs (at most 96 atoms): from 25 s (1 face) to 1.9 min (13 faces) on 16 vCPUs, summing to 3.0 min.", "r²SCAN relaxation in a fixed cell, 6 runs (spin-polarised, cell with vacuum): from 36 s (8 atoms, 72 k-points, 4 steps) to 24 min (48 atoms, 18 k-points, 5 steps) on 16 vCPUs (Intel Xeon), summing to 43 min.", "r²SCAN single point, 9 runs: from 38 s (8 atoms, 936 k-points) to 25 min (48 atoms, 39 k-points, spin-polarised, cell with vacuum) on 16 vCPUs, summing to 55 min.", "r²SCAN single point (8 atoms, 156 k-points, cell with vacuum): 63 s on 4 vCPUs (Intel Xeon).", "Together these used 27 vCPU-hours.", "These runs were for 5 cuts of its faces together."]}}